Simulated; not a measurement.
{"material": "amorphous Si₄₆N₂₈H₁₄B₁₂ at 2.479 g/cm³", "family": "covalent amorphous films", "design": {"base": "Si", "second": "H", "second_percent": 14, "third": "B", "third_percent": 12, "fourth": "N", "fourth_percent": 28, "packing": 96}, "nominal_atomic_percent": {"B": 12.0, "H": 14.0, "N": 28.0, "Si": 46.0}, "method": "One cell of this glass, which learned potentials quenched from the melt and DFT then relaxed. One cell's values scatter about the glass's. Springs hindered gas molecules from forming while it was hot, and where there is Si they also hinder any O from bonding to C or H. The density is an input. So fast a quench leaves far more dangling bonds than a real film has, and the composition may really crystallise or unmix. VASP then calculated the cells in r²SCAN+rVV10 at one k-point, without spin. A cell counts as relaxed if no force is over 0.15 eV/Å. A learned potential proposes how the ions follow a strain or a field, and directions in which it slides are pinned. That can leave one cell's modulus a fifth too high. The moduli are Voigt's averages, an upper bound. Neighbours are counted within 0.4 Å of the sum of their covalent radii but not across four-membered rings, and their means are over the atoms other than hydrogen. The mean bond length averages each kind of bond's median, and leaves out bonds to hydrogen. The formation energy is from the elements' crystals and molecules, whose runs had their own cutoff and k-meshes, with no correction. The electrons' responses are plain r²SCAN's. The spectrum is of independent electrons on a finer mesh, with the empty bands raised by HSE06's shift. The index is at 633 nm, from ε∞ in a finite field, with that spectrum's dispersion. A defect's absorption can pull a cell's index below √ε∞.", "check_against_measurements": {"summary": "Against measurements on deposited films, at their measured densities, this method's mean error, and its root-mean-square error in a change, were: Young's modulus 15% high and 31% (9 cases, and 4 with no value); index 31% high and 76% (10 cases, and 7 with no value); dielectric constant κ 4% low and 23% (13 cases, and 1 with no value). Over amorphous materials of all sorts, they were 1% high and 2% for 50 bond lengths, and 1% high and 13% for 53 coordination numbers. The index did no better than predicting no change. No formation energy or thermal conductivity was compared.", "properties": {"Young's modulus": {"bar": "missed, with an error in a change of 31%, against a bar of 22% and 143% for predicting no change", "least_change_taken_as_resolved": "37%"}, "dielectric constant κ": {"bar": "missed, with an error in a change of 23%, against a bar of 15% and 40% for predicting no change", "least_change_taken_as_resolved": "27%"}, "mean bond length": {"bar": "missed, with an error in a change of 2.7% among films, against a bar of 2% and 22% for predicting no change", "least_change_taken_as_resolved": "4%"}, "mean coordination number": {"bar": "missed, with an error in a change of 13% (15% among films), against a bar of 10% and 69% for predicting no change", "least_change_taken_as_resolved": "17%"}}, "failed": {"refractive index": "an error in a change of 76%, against a bar of 3.5% and 18% for predicting no change"}}, "atoms_in_the_cell": {"B": 14, "H": 15, "N": 31, "Si": 51}, "density_g_per_cm3": 2.479, "youngs_modulus_gpa": 147.406, "mean_coordination": 3.583, "mean_bond_length_angstrom": 1.931, "formation_energy_ev_per_atom": -0.348, "pressure_gpa": 1.843, "bulk_modulus_gpa": 99.636, "shear_modulus_gpa": 58.801, "hse06_gap_between_levels_at_gamma_ev": 0.832, "failures": ["It gave no response to a field. Its ε∞ was very uneven or far too large, as a level in the gap can make it, and is left out."], "structure_from_the_learned_potential": {"cubic_cell_side_angstrom": 11.084, "positions_angstrom": {"B": [[3.131, 1.778, 10.13], [3.464, 10.611, 9.067], [1.595, 3.924, 6.713], [3.117, 7.599, 6.483], [2.176, 0.35, 4.549], [7.964, 9.806, 6.181], [9.774, 8.38, 4.845], [4.836, 0.669, 10.178], [3.728, 9.997, 6.003], [3.223, 5.896, 6.31], [2.254, 7.519, 0.756], [7.826, 4.34, 5.452], [3.657, 6.75, 0.073], [6.218, 2.705, 6.391]], "H": [[0.448, 5.592, 9.753], [1.268, 9.156, 9.5], [4.659, 6.931, 0.74], [3.415, 6.68, 8.309], [6.448, 4.215, 3.603], [7.721, 10.622, 5.278], [0.735, 1.268, 6.816], [5.023, 9.274, 3.891], [9.555, 1.969, 5.257], [9.452, 0.014, 3.661], [10.742, 6.474, 5.766], [6.675, 7.514, 4.198], [9.91, 4.15, 6.181], [4.916, 8.875, 9.345], [3.295, 9.44, 9.358]], "N": [[1.93, 1.608, 1.799], [2.598, 2.894, 6.513], [6.542, 1.669, 7.324], [4.096, 8.681, 6.547], [5.247, 2.511, 5.333], [3.227, 0.358, 10.551], [4.465, 2.158, 1.731], [8.576, 8.484, 5.626], [0.819, 0.728, 4.13], [5.816, 0.357, 0.187], [3.871, 10.474, 1.897], [3.179, 3.752, 3.777], [4.921, 11.004, 8.862], [10.105, 7.373, 3.877], [5.485, 8.076, 9.01], [4.322, 5.015, 6.062], [5.474, 5.254, 8.702], [2.416, 0.018, 8.113], [6.38, 6.918, 6.669], [3.31, 1.114, 4.08], [4.738, 11.034, 6.01], [0.036, 9.957, 7.349], [1.901, 5.307, 6.457], [6.749, 9.711, 7.108], [1.707, 7.916, 6.55], [6.835, 4.085, 6.473], [8.294, 5.661, 5.095], [4.493, 2.181, 9.97], [5.966, 0.604, 3.301], [2.398, 10.274, 5.414], [10.987, 9.296, 4.743]], "Si": [[1.049, 9.159, 1.102], [7.617, 1.059, 3.014], [2.694, 7.377, 2.801], [8.329, 10.268, 1.446], [10.711, 3.736, 7.37], [4.907, 0.961, 4.67], [9.927, 8.924, 0.363], [1.399, 2.558, 9.631], [7.486, 7.156, 5.383], [8.433, 6.304, 9.463], [0.63, 6.454, 1.266], [10.879, 0.95, 9.975], [7.052, 8.2, 10.007], [9.929, 4.105, 0.768], [3.162, 2.287, 2.82], [6.752, 4.063, 0.63], [5.745, 5.334, 6.98], [0.927, 10.385, 8.753], [7.38, 0.686, 10.593], [10.468, 11.051, 4.74], [10.09, 0.803, 1.065], [3.571, 5.172, 2.806], [4.468, 8.968, 2.542], [3.151, 4.873, 0.537], [4.673, 3.155, 0.312], [8.62, 9.93, 9.672], [5.949, 5.129, 2.53], [10.52, 5.793, 8.532], [8.654, 2.761, 4.352], [9.357, 6.467, 0.5], [1.053, 9.4, 6.085], [6.911, 4.521, 9.462], [2.484, 0.016, 1.043], [9.629, 1.837, 8.216], [4.462, 6.546, 9.371], [7.646, 6.637, 2.098], [0.711, 6.527, 6.76], [5.692, 8.382, 7.239], [5.772, 0.084, 7.394], [8.224, 2.254, 1.006], [9.281, 5.871, 3.657], [1.961, 1.619, 7.554], [6.578, 8.556, 1.319], [3.826, 3.48, 5.403], [0.455, 1.661, 2.693], [10.319, 3.804, 3.046], [7.413, 2.236, 8.77], [0.473, 8.114, 3.213], [0.975, 4.403, 10.906], [9.664, 10.903, 6.946], [5.133, 0.576, 1.759]]}}, "structure_relaxed_by_dft": {"cubic_cell_side_angstrom": 11.084, "positions_angstrom": {"B": [[3.117, 1.712, 10.16], [3.492, 10.586, 9.083], [1.578, 3.93, 6.661], [3.054, 7.606, 6.41], [2.119, 0.394, 4.58], [7.744, 9.707, 6.015], [9.747, 8.488, 4.813], [4.853, 0.616, 10.183], [3.644, 10.026, 6.024], [3.172, 5.912, 6.207], [2.293, 7.488, 0.67], [7.817, 4.344, 5.436], [3.717, 6.722, 0.005], [6.215, 2.707, 6.337]], "H": [[0.621, 5.646, 9.778], [1.358, 9.142, 9.624], [4.733, 6.875, 0.678], [3.456, 6.677, 8.215], [6.58, 4.19, 3.517], [8.021, 10.791, 5.568], [0.69, 1.302, 6.846], [5.145, 9.204, 3.869], [9.517, 2.017, 5.362], [9.348, 0.247, 3.969], [10.525, 6.485, 5.976], [6.572, 7.358, 4.074], [9.849, 4.158, 6.344], [4.947, 8.87, 9.301], [3.325, 9.405, 9.319]], "N": [[1.919, 1.556, 1.817], [2.584, 2.9, 6.486], [6.556, 1.664, 7.274], [4.02, 8.698, 6.53], [5.23, 2.516, 5.304], [3.218, 0.292, 10.57], [4.496, 2.118, 1.727], [8.424, 8.527, 5.461], [0.753, 0.833, 4.24], [5.833, 0.26, 0.18], [3.895, 10.456, 1.936], [3.203, 3.759, 3.713], [4.948, 10.962, 8.86], [10.216, 7.397, 3.993], [5.509, 8.076, 8.94], [4.281, 5.025, 6.006], [5.477, 5.248, 8.656], [2.442, 0.049, 8.145], [6.308, 6.919, 6.59], [3.264, 1.13, 4.084], [4.639, 11.078, 6.046], [0.108, 9.97, 7.468], [1.843, 5.305, 6.331], [6.654, 9.707, 6.95], [1.636, 7.917, 6.461], [6.812, 4.089, 6.439], [8.302, 5.668, 5.082], [4.475, 2.112, 9.966], [5.941, 0.553, 3.36], [2.327, 10.313, 5.432], [10.81, 9.487, 4.895]], "Si": [[1.094, 9.12, 1.09], [7.58, 1.019, 3.084], [2.809, 7.337, 2.703], [8.453, 10.069, 1.886], [10.758, 3.771, 7.472], [4.851, 0.956, 4.677], [9.935, 8.998, 0.378], [1.402, 2.522, 9.674], [7.396, 7.117, 5.284], [8.456, 6.311, 9.335], [0.579, 6.513, 1.136], [10.892, 0.9, 10.095], [7.136, 8.238, 9.859], [9.881, 4.114, 0.721], [3.172, 2.273, 2.79], [6.78, 3.99, 0.552], [5.703, 5.326, 6.926], [1.02, 10.361, 8.862], [7.359, 0.67, 10.511], [10.408, 0.12, 4.971], [10.025, 0.769, 1.159], [3.688, 5.149, 2.729], [4.534, 8.947, 2.529], [3.247, 4.836, 0.47], [4.722, 3.084, 0.281], [8.641, 10.022, 9.497], [6.073, 5.119, 2.451], [10.619, 5.837, 8.605], [8.628, 2.756, 4.377], [9.329, 6.467, 0.408], [0.983, 9.424, 6.08], [6.928, 4.529, 9.392], [2.509, 11.033, 1.075], [9.649, 1.983, 8.446], [4.471, 6.547, 9.313], [7.724, 6.73, 2.087], [0.681, 6.526, 6.75], [5.605, 8.36, 7.173], [5.723, 0.117, 7.373], [8.112, 2.097, 1.047], [9.343, 5.923, 3.684], [1.961, 1.626, 7.555], [6.635, 8.656, 1.216], [3.806, 3.484, 5.354], [0.446, 1.648, 2.723], [10.281, 3.8, 3.022], [7.364, 2.242, 8.757], [0.546, 7.84, 3.063], [1.017, 4.405, 10.923], [9.818, 11.03, 7.325], [5.169, 0.542, 1.767]]}}, "run_times": ["melt and quenches on learned NEPs in LAMMPS, and an anneal on PET-MAD-S 1.6, 6 runs (108 to 111 atoms): 6,498 to 12,771 s each on 4 vCPUs (AMD EPYC).", "r²SCAN+rVV10 relaxation in VASP, 6 runs (108 to 111 atoms): 501 to 1,125 s each on 16 vCPUs (AMD EPYC).", "r²SCAN response to a field in VASP, 4 runs (108 to 111 atoms): 1,721 to 3,663 s each on 16 vCPUs (AMD EPYC).", "r²SCAN+rVV10 force constants in VASP, 3 runs (108 to 111 atoms): 567 to 1,353 s each on 16 vCPUs (AMD EPYC, Intel Xeon).", "r²SCAN+rVV10 elastic constants in VASP, 6 runs (108 to 111 atoms): 876 to 2,805 s each on 16 vCPUs (AMD EPYC, Intel Xeon).", "HSE06 levels in VASP, 4 runs (108 to 111 atoms): 67 to 151 s each on 16 vCPUs (AMD EPYC, Intel Xeon).", "r²SCAN optical spectrum in VASP, 4 runs (108 to 111 atoms): 343 to 633 s each on 16 vCPUs (AMD EPYC).", "r²SCAN+rVV10 force constants in VASP, with no result: 398 s on 16 vCPUs (AMD EPYC)."]}